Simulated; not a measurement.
{"step": "Si–H → bare Si + H in a nearby bond", "site": "a dangling bond on Si, backed by two Si and one Ge", "place": "0.5 Å into the Si₀.₅Ge₀.₅ from interface 1, the upper (001) face of Si₀.₅Ge₀.₅ under SiO₂", "stack": "HfO₂/SiO₂ on Si₀.₅Ge₀.₅(001)", "series": ["H that leaves one passivated site, to end in a nearby bond (at H104, a dangling bond on Si, backed by two Si and one Ge) in a stack of HfO₂/SiO₂ on Si₀.₅Ge₀.₅(001), by the charge", "the step X–H → bare X + H in a nearby bond (X is the site's own atom), at the dangling bonds in a stack of HfO₂/SiO₂ on Si₀.₅Ge₀.₅(001)", "X–H → bare X + H in a nearby bond (X is the site's own atom), at the dangling bond that H104 leaves in a stack of HfO₂/SiO₂ on Si(001), and in stacks of the same bonding, by the channel's share of Ge"], "model": "The clean cell has 289 atoms and is 10.9 × 10.9 Å in the plane. It repeats 16 Å of Si₀.₅Ge₀.₅, 6 Å of amorphous SiO₂, 10 Å of amorphous HfO₂ and 6 Å of amorphous SiO₂, with no vacuum. The cell is a periodic stack of 16 Å of Si₀.₅Ge₀.₅(001), at Si's r²SCAN lattice in the plane, and 10 Å of amorphous HfO₂, of about 9.5 g/cm³, with 6 Å of amorphous SiO₂ between them on each side. The alloy is ordered, and its outermost plane on each face is all Si. The channel's two faces have 24 Si–O and 4 Si–H bonds, and 2 Si–Si between their own atoms. The film has just enough oxygen to close every shell. The learned potentials NEP89 and PET-MAD melted the film and cooled it over about 160 ps, with restraints that kept the faces' chosen bonds, the layers and a small dipole, and kept it from crystallising. It was chosen from several such quenches for a clean gap and a weak field in the channel, in r²SCAN, as HfO₂/SiO₂ on Si(001), whose elements were then changed. r²SCAN made and undid 12 defects in it, to let it settle, and relaxed its atoms and its period. A real interface has many local structures, and this is only one model.", "method": "Plane-wave PAW DFT in our DFT code, with waves that fade out about a cutoff of 510 eV and end at 561, the one k-point (¼, ¼, ¼) and 0.01 eV of Gaussian smearing. A model of springs sketched routes for this step, with its possible partners and the sides from which they meet. A learned potential followed those, and proposed 2 routes. The meta-GGA r²SCAN took a single point at each one's top, and relaxed the ends of each, with all atoms free in a fixed lattice. It ran a climbing-image nudged elastic band of five inner images on 2 of them, and the one with about the lowest top is given, with a preference for the named bonds and for low ends. The screened hybrid HSE06 then relaxed that route's ends and band again. The values in the double range-separated hybrid HISS are single points on HSE06's structures. The values in the GGA RPBE are single points on r²SCAN's structures. The periodic images of each stage's fitted dipole are removed by this study's own model of layered dielectrics. Every functional's start, top and end were solved with a search for lower electronic states. This is one step at one site of one model, and another mechanism can be lower. The energies have no vibrations, tunnelling or temperature.", "known_errors": "Against 10 measured activation energies of H₂'s reaction with dangling bonds and of the H's loss, with zero-point terms, HSE06 was 0.35 eV off on average (16% of their size). That missed our marks, but beat predicting no change between like cases. The others' mean misses were: HISS 0.36 eV (17%), r²SCAN 0.39 eV (18%). At the Si and Ge of a channel, its barriers counted from H₂ in the gas were on average 0.33 eV too low (21%), and its energies to free an H atom 0.48 eV too high (18%). Some of the measured barriers count from H₂ dissolved in the oxide, which could move that first error by 0.1 eV (6%) either way. Those are all in Si, SiGe, SiC or SiO₂, and no other material's, passivant's or step's energy was checked. In 162 cases drawn at random, a wider search from another seed found a top over 0.1 eV lower in r²SCAN for 11, by up to 1.05 eV (65% of its barrier). In 124 cases, VASP's r²SCAN barrier on the same structures differed by 0.01 eV on average (0.9%).", "notes": ["In r²SCAN another route's end, with the products placed otherwise, lies 0.54 eV under this one's, so the barrier from there is that much higher."], "conventions": "The reaction energy is the end's less the start's. Each is this route's own local minimum, with the reactants or the products side by side, and their lowest form can lie well under it. Atoms keep their numbers in the clean stack, but for added ones and the site's own H, which follow those, and z runs across the layers. Each near atom is given in one periodic image, so a bond may cross the cell's edge. An IAO charge is an atom's charge in our DFT code's intrinsic atomic orbitals.", "bonds_in_HSE06": {"broken": ["Si82–Si90", "Si93–H290"], "formed": ["Si82–H290", "Si90–H290"]}, "barrier_eV": {"HSE06": 2.53, "HISS": 2.81, "r²SCAN": 2.44, "RPBE": 2.29}, "reverse_barrier_eV": {"HSE06": 0.67, "HISS": 0.78, "r²SCAN": 0.63, "RPBE": 0.49}, "reaction_energy_eV": {"HSE06": 1.87, "HISS": 2.03, "r²SCAN": 1.8, "RPBE": 1.8}, "agreement_of_the_functionals": {"spread_of_the_barrier": "0.52 eV, or 21% of HSE06's barrier", "all_give_the_reaction_energy_one_sign": true}, "paths": {"HSE06": {"distance_along_it_angstrom": [0.0, 0.58, 1.59, 2.4, 2.95, 3.51, 3.93], "uncorrected_energy_eV": [0.0, 0.12, 1.37, 2.53, 2.14, 1.9, 1.87], "lengths_angstrom": {"Si82–Si90": [2.34, 2.34, 2.38, 2.56, 2.83, 3.01, 3.02], "Si82–H290": [3.21, 2.97, 2.09, 1.6, 1.63, 1.65, 1.67], "Si90–H290": [3.94, 3.49, 2.57, 1.9, 1.6, 1.56, 1.56], "Si93–H290": [1.49, 1.5, 1.51, 2.04, 2.55, 2.93, 3.1]}}, "r²SCAN": {"distance_along_it_angstrom": [0.0, 0.57, 1.24, 1.86, 2.47, 3.22, 3.93], "uncorrected_energy_eV": [0.0, 0.12, 0.7, 1.71, 2.44, 1.95, 1.8], "lengths_angstrom": {"Si82–Si90": [2.34, 2.34, 2.36, 2.39, 2.56, 2.93, 3.03], "Si82–H290": [3.21, 2.97, 2.44, 1.88, 1.6, 1.64, 1.67], "Si90–H290": [3.94, 3.49, 2.86, 2.42, 1.88, 1.56, 1.56], "Si93–H290": [1.49, 1.49, 1.5, 1.57, 2.08, 2.74, 3.11]}}}, "hydrogen's_vibrations_in_r²SCAN": {"moving_atoms_with_all_others_held": ["H290"], "harmonic_modes_per_cm": {"start": [588, 596, 2126], "top": ["851i", 724, 1623], "end": [634, 956, 1901]}, "zero_point_energy_to_add_eV": {"barrier": {"H": -0.06, "D": -0.042}, "reverse_barrier": {"H": -0.071, "D": -0.05}, "reaction_energy": {"H": 0.011, "D": 0.008}}}, "rates": {"about": "Estimates as (kT/h) exp(−barrier/kT), with any zero-point term above, and with no entropy or tunnelling. They are for atoms that already lie as at that end, so the supply of a reactant isn't in them. A barrier under 0.15 eV has none, nor has a path with no top between its ends, or an end that is held or that lies over a dip. The isotope ratio is from the harmonic partition functions of the modes above. An error of 0.1 eV is a factor of 18 at 125 °C, and of 6 at 400 °C.", "forward at 125 °C": {"log10_per_second": {"HSE06": -18.3, "HISS": -21.9, "r²SCAN": -17.2, "RPBE": -15.3}, "spread_in_decades": 6.6, "rate_over_that_with_D_for_every_moving_H": 1.9}, "forward at 400 °C": {"log10_per_second": {"HSE06": -5.3, "HISS": -7.4, "r²SCAN": -4.7, "RPBE": -3.5}, "spread_in_decades": 3.9, "rate_over_that_with_D_for_every_moving_H": 1.6}, "reverse at 125 °C": {"log10_per_second": {"HSE06": 5.3, "HISS": 3.9, "r²SCAN": 5.8, "RPBE": 7.6}, "spread_in_decades": 3.7, "rate_over_that_with_D_for_every_moving_H": 2.0}, "reverse at 400 °C": {"log10_per_second": {"HSE06": 8.7, "HISS": 7.8, "r²SCAN": 9.0, "RPBE": 10.0}, "spread_in_decades": 2.2, "rate_over_that_with_D_for_every_moving_H": 1.6}}, "electrons_in_HSE06": {"gap of Si₀.₅Ge₀.₅, eV": 0.74, "start": {"iao_charges": {"H290": -0.06, "Si93": 0.09, "Si82": -0.1, "Si90": 1.09}}, "top": {"iao_charges": {"H290": 0.04, "Si93": -0.23, "Si82": 0.07, "Si90": 1.12}, "localised orbitals over the valence edge of Si₀.₅Ge₀.₅": [{"eV": -0.6, "spin": "both", "filling": 1.0, "largest_shares": {"Si93": 0.23, "Ge87": 0.04, "H290": 0.04, "Si92": 0.04}}, {"eV": 1.12, "spin": "both", "filling": 0.0, "largest_shares": {"H290": 0.07, "Si90": 0.06, "Si82": 0.06, "Si93": 0.05}}]}, "end": {"iao_charges": {"H290": -0.16, "Si93": -0.24, "Si82": 0.19, "Si90": 1.28}, "localised orbitals over the valence edge of Si₀.₅Ge₀.₅": [{"eV": -0.68, "spin": "both", "filling": 1.0, "largest_shares": {"Si93": 0.29, "Si92": 0.06, "Si82": 0.05, "Ge79": 0.04}}]}}, "ends_in_HSE06": {"start": [{"atom": "H290", "bonds_angstrom": {"Si93": 1.491}}, {"atom": "Si93", "bonds_angstrom": {"H290": 1.491, "Si82": 2.367, "Ge87": 2.413, "Si92": 2.429}, "bond_angles_degrees": [104.8, 108.8, 109.2, 110.3, 110.5, 112.9]}, {"atom": "Si82", "bonds_angstrom": {"Si90": 2.342, "Si74": 2.348, "Si77": 2.363, "Si93": 2.367}, "bond_angles_degrees": [99.9, 102.5, 107.2, 108.6, 111.7, 124.1]}, {"atom": "Si90", "bonds_angstrom": {"O101": 1.625, "O98": 1.634, "Ge81": 2.339, "Si82": 2.342}, "bond_angles_degrees": [103.7, 105.9, 106.7, 109.9, 111.0, 119.2]}], "end": [{"atom": "H290", "bonds_angstrom": {"Si90": 1.56, "Si82": 1.672}, "bond_angles_degrees": [138.0]}, {"atom": "Si93", "bonds_angstrom": {"Si82": 2.342, "Si92": 2.445, "Ge87": 2.455}, "bond_angles_degrees": [91.0, 97.1, 102.8]}, {"atom": "Si82", "bonds_angstrom": {"H290": 1.672, "Si74": 2.328, "Si93": 2.342, "Si77": 2.373}, "bond_angles_degrees": [84.1, 99.7, 109.1, 109.7, 113.7, 132.1]}, {"atom": "Si90", "bonds_angstrom": {"H290": 1.56, "O101": 1.597, "O98": 1.6, "Ge81": 2.308}, "bond_angles_degrees": [100.3, 106.7, 107.5, 109.4, 112.8, 118.5]}]}, "near_atoms_in_HSE06_angstrom": {"start": {"H290": [1.12, -1.37, 1.29], "Si82": [0.07, -0.08, -1.45], "Si90": [-1.53, 1.11, -0.24], "Si93": [0.88, -1.85, -0.1], "O101": [-1.08, 1.9, 1.11], "O98": [-2.61, 0.01, 0.3], "Si77": [1.45, 1.35, -2.73], "Si92": [-0.9, -3.49, -0.08], "Si74": [-1.25, -1.31, -2.96], "O120": [-1.49, 0.49, 3.28], "Si119": [-1.56, 1.97, 2.66], "Si89": [-3.62, -1.21, -0.09], "Ge83": [-2.55, -2.68, -1.57], "Ge81": [-2.62, 2.68, -1.6], "Ge87": [2.86, -2.77, -1.13], "Ge85": [2.79, 2.73, -1.3], "O103": [-1.66, -3.59, 1.4], "O105": [3.99, 0.83, 1.22], "O272": [-3.08, 2.58, 2.77], "O289": [3.33, 0.1, 3.68], "Ge69": [2.86, -0.01, -4.1], "Ge68": [0.13, -2.77, -4.19], "Ge79": [1.5, -4.12, -2.69], "Ge73": [-4.02, 1.24, -2.9], "Si91": [-4.17, 3.82, -0.27], "H102": [-3.43, 4.47, 0.83], "O201": [2.52, -2.21, 4.7]}, "top, those over 0.1 Å from the start": {"H290": [0.0, 0.0, 0.0], "Si82": [0.18, -0.26, -1.57], "Si93": [0.96, -1.8, 0.18], "O98": [-2.55, -0.05, 0.23], "Si74": [-1.34, -1.34, -2.97]}, "end, those over 0.1 Å from the start": {"H290": [-0.31, 0.88, -0.76], "Si82": [0.35, -0.4, -1.6], "Si90": [-1.7, 1.29, -0.18], "Si93": [0.96, -1.77, 0.2], "O101": [-1.24, 2.03, 1.16], "O98": [-2.46, -0.06, 0.19], "Si77": [1.53, 1.29, -2.78], "Si92": [-0.82, -3.43, -0.07], "Si119": [-1.61, 2.03, 2.73], "Ge81": [-2.68, 2.73, -1.7], "O272": [-3.12, 2.63, 2.86], "Ge69": [2.95, -0.05, -4.14]}}, "other_routes_in_r²SCAN": ["Its top lies 0.19 eV over the given one's."], "in_a_second_code_eV": {"about": "r²SCAN single points on the same structures, over the start and uncorrected.", "VASP 6.6.1": {"top": 2.45, "end": 1.81}, "our DFT code": {"top": 2.44, "end": 1.8}}, "run_times": ["r²SCAN relaxation in our DFT code (289 atoms): 192 s on 16 vCPUs (AMD EPYC).", "r²SCAN single point with a search for lower states in our DFT code, 4 runs (289 atoms): 392 to 1,214 s each on 32 vCPUs (AMD EPYC, Intel Xeon).", "searches for saddles and their ends with a learned potential, and not DFT (289 atoms): 20 s on one shared H100.", "r²SCAN single point in our DFT code, 2 runs (289 atoms): 112 to 121 s each on 16 vCPUs (AMD EPYC).", "r²SCAN relaxation of a reaction's end in our DFT code, 4 runs (289 atoms): 230 to 402 s each on 16 vCPUs (AMD EPYC, Intel Xeon, Intel Xeon 6975P-C).", "r²SCAN elastic band in our DFT code, 2 runs (289 atoms): 728 to 867 s each on 32 vCPUs (AMD EPYC).", "HSE06 relaxation in our DFT code (289 atoms): 46 s on one H200.", "HSE06 single point with a search for lower states in our DFT code (289 atoms): 80 s on one H200.", "HSE06 relaxation of a reaction's end in our DFT code, 2 runs (289 atoms): 407 to 414 s each on 32 vCPUs (AMD EPYC, Intel Xeon).", "HSE06 elastic band in our DFT code (289 atoms): 152 s on one H100.", "HSE06 single point with a search for lower states in our DFT code, 3 runs (289 atoms): 84 s each on one H100.", "HISS single point with a search for lower states in our DFT code, 3 runs (289 atoms): 100 to 103 s each on one H100.", "HISS single point with a search for lower states in our DFT code (289 atoms): 98 s on one H200.", "RPBE single point with a search for lower states in our DFT code, 4 runs (289 atoms): 110 to 227 s each on 32 vCPUs (AMD EPYC, Intel Xeon).", "r²SCAN displacements of hydrogen in our DFT code, 3 runs (289 atoms): 420 to 1,450 s each on 16 vCPUs (AMD EPYC, AMD EPYC 9755, Intel Xeon)."]}